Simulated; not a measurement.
{"material": "amorphous Mg₀.₆Ca₀.₄O₁ on 4H-SiC", "family": "amorphous insulators on GaN and silicon carbide", "design": {"channel": "4H-SiC", "host": "Mg", "guest": "Ca", "share": 0.4, "nitrogen": 0}, "what": "one cell of amorphous Mg₀.₆Ca₀.₄O₁", "formula": "Ca24Mg36O60", "method": "Quenched from the melt with the learned potential PET-MAD, which also gave the vibrations, and relaxed with its cell in r²SCAN (our DFT code). The gap with vibrations is from one snapshot, so its difference from the gap at rest is noisy. A gap is at Γ. It passes over one filled level for every 20 anions, and up to as many empty ones that are spread over fewer than ten atoms. The optical permittivity is from r²SCAN in VASP.", "check_against_measurements": {"summary": "Barriers for holes were compared with 18 photoemission values from three groups, mostly of simple oxides on GaN. A change of insulator within one group's values was 0.63 eV off, against 1.03 eV for predicting no change, but among the metal oxides alone it was hardly better than predicting no change. Barriers for electrons failed the same check (1.6 eV off, no better than no change), and oxynitrides, the interface's own dipole and the other properties are unchecked.", "properties": {"barrier for holes": {"bar": "missed, with an error in a change of 0.63 eV, where 0.5 was allowed and predicting no change gives 1.03", "least_change_taken_as_resolved": "0.65 eV"}}, "failed": {"barrier for electrons": "an error in a change of 1.63 eV, against a bar of 0.50 and 1.60 for predicting no change"}}, "known_limit": "Against 12 measured cases on GaN and SiC, ten of this method's conduction edges were within about 0.8 eV, as often high as low. MgO's was about 3 eV too low, and that of an oxide of Al and Ti 1.5 eV too high. So a change in the barrier for electrons between insulators was no better than predicting none.", "caveats": ["By our own rule, a cell is partly crystallised if its cations' strongest Bragg peak is over half a perfect crystal's. Glassy ones have 0.15 to 0.4 of it, and some lie between.", "The hybrid's gaps of these glasses can miss those of real films by about 2 eV either way. Silica's is 9.9 eV against a measured 8.9 (Afanas'ev and Stesmans, 2000), and MgO's barriers on GaN are 2.3 eV for holes and 0.1 for electrons, against a measured 1.2 and 2.8 (Supardan and colleagues, 2019)."], "quench_ps": 13.8, "partly_crystallised": false, "density_g_cm3": 2.872, "optical_permittivity_zz": 3.083, "gap_ev": {"r2scan": 3.148, "hse06": 4.087, "dielectric_dependent_pbe0": 5.479, "dielectric_dependent_pbe0_with_vibrations": 5.297}, "cations": {"Ca": {"anions_around": 5.083, "median_bond_angstrom": 2.322}, "Mg": {"anions_around": 4.306, "median_bond_angstrom": 1.995}}, "largest_force_left_ev_angstrom": 0.058, "structure_from_learned_potential": {"lattice_angstrom": [[11.655, 0.0, 0.0], [0.0, 11.655, 0.0], [0.0, 0.0, 11.655]], "sites_fractional": [["O", 0.8961, 0.2532, 0.8975], ["Ca", 0.4217, 0.5511, 0.0991], ["O", 0.9782, 0.4569, 0.0403], ["O", 0.8508, 0.6636, 0.0955], ["Ca", 0.6345, 0.64, 0.9239], ["O", 0.8858, 0.6266, 0.3456], ["Ca", 0.421, 0.5535, 0.4415], ["Mg", 0.9447, 0.8475, 0.6311], ["O", 0.6522, 0.2166, 0.9547], ["Ca", 0.8288, 0.4564, 0.4297], ["Mg", 0.9477, 0.103, 0.9851], ["O", 0.733, 0.4537, 0.9783], ["O", 0.0743, 0.4795, 0.7954], ["Mg", 0.773, 0.7293, 0.4216], ["O", 0.834, 0.685, 0.8273], ["O", 0.5583, 0.7408, 0.7486], ["O", 0.0345, 0.8794, 0.7712], ["O", 0.9107, 0.236, 0.4025], ["Mg", 0.1228, 0.0954, 0.5863], ["Mg", 0.0314, 0.2877, 0.5027], ["O", 0.8238, 0.452, 0.7313], ["O", 0.4603, 0.0847, 0.116], ["O", 0.2604, 0.837, 0.4252], ["O", 0.3195, 0.4235, 0.7306], ["O", 0.2589, 0.5922, 0.0001], ["Ca", 0.2584, 0.2264, 0.7777], ["Mg", 0.5835, 0.3351, 0.4204], ["Mg", 0.2192, 0.7605, 0.0189], ["Ca", 0.9975, 0.776, 0.1823], ["Ca", 0.08, 0.222, 0.2583], ["Mg", 0.1044, 0.5654, 0.0566], ["Mg", 0.8594, 0.3334, 0.0617], ["O", 0.4741, 0.5215, 0.9122], ["Ca", 0.1843, 0.5112, 0.6358], ["Mg", 0.5939, 0.6788, 0.5882], ["Mg", 0.6769, 0.4519, 0.6427], ["O", 0.0867, 0.5736, 0.2268], ["Ca", 0.9093, 0.8348, 0.9374], ["O", 0.953, 0.929, 0.3007], ["Mg", 0.76, 0.344, 0.8473], ["O", 0.9255, 0.1874, 0.1431], ["O", 0.111, 0.1035, 0.9241], ["O", 0.9964, 0.4454, 0.5387], ["Mg", 0.6764, 0.9828, 0.5531], ["O", 0.0267, 0.9692, 0.5338], ["Mg", 0.4598, 0.3593, 0.6613], ["O", 0.4299, 0.3058, 0.4809], ["Ca", 0.0505, 0.6048, 0.4351], ["O", 0.5854, 0.6464, 0.1253], ["Ca", 0.6583, 0.4698, 0.1712], ["Mg", 0.3073, 0.4647, 0.8951], ["Mg", 0.5618, 0.3738, 0.935], ["O", 0.7428, 0.6076, 0.5517], ["Mg", 0.2761, 0.3217, 0.4223], ["O", 0.5577, 0.9889, 0.8642], ["Mg", 0.9176, 0.5396, 0.1986], ["Ca", 0.4201, 0.6081, 0.7477], ["O", 0.4917, 0.3498, 0.0919], ["Mg", 0.971, 0.3902, 0.6987], ["O", 0.1661, 0.1953, 0.451], ["O", 0.4352, 0.8524, 0.2136], ["O", 0.8254, 0.397, 0.2265], ["Ca", 0.4234, 0.916, 0.7515], ["Mg", 0.8808, 0.9699, 0.4401], ["O", 0.4332, 0.0261, 0.3776], ["O", 0.2546, 0.3194, 0.9466], ["O", 0.7486, 0.1029, 0.6511], ["Mg", 0.4319, 0.8759, 0.4558], ["Mg", 0.5361, 0.726, 0.2752], ["O", 0.616, 0.2486, 0.2747], ["Ca", 0.6103, 0.0001, 0.2858], ["Ca", 0.4763, 0.9097, 0.0255], ["Ca", 0.0688, 0.3317, 0.9223], ["O", 0.8301, 0.0078, 0.8867], ["O", 0.2074, 0.0844, 0.1968], ["O", 0.5147, 0.955, 0.5896], ["O", 0.184, 0.8404, 0.1707], ["Mg", 0.7166, 0.7553, 0.1341], ["O", 0.0592, 0.7133, 0.9894], ["O", 0.982, 0.954, 0.0697], ["Ca", 0.4029, 0.1162, 0.5393], ["Mg", 0.1618, 0.972, 0.8304], ["O", 0.0084, 0.6929, 0.6089], ["Ca", 0.1342, 0.9643, 0.3466], ["Mg", 0.2964, 0.7719, 0.2714], ["O", 0.6067, 0.3543, 0.7662], ["O", 0.2755, 0.8995, 0.9399], ["Mg", 0.6936, 0.0357, 0.9776], ["Mg", 0.7803, 0.1936, 0.5127], ["O", 0.5207, 0.5212, 0.6086], ["O", 0.2833, 0.3403, 0.2508], ["O", 0.3493, 0.6177, 0.2648], ["O", 0.5115, 0.7279, 0.4479], ["O", 0.7077, 0.34, 0.5206], ["O", 0.0447, 0.2301, 0.6638], ["O", 0.5403, 0.4666, 0.3228], ["O", 0.2544, 0.6902, 0.6982], ["Ca", 0.6952, 0.8675, 0.7987], ["Ca", 0.5963, 0.1562, 0.7721], ["Ca", 0.3205, 0.2205, 0.0856], ["Mg", 0.1501, 0.9853, 0.0694], ["O", 0.6891, 0.8078, 0.2912], ["Mg", 0.5907, 0.1938, 0.1116], ["O", 0.7413, 0.0621, 0.4147], ["O", 0.7204, 0.0671, 0.143], ["O", 0.6789, 0.839, 0.9928], ["O", 0.7968, 0.859, 0.548], ["O", 0.2416, 0.017, 0.6806], ["Ca", 0.909, 0.1083, 0.7512], ["Ca", 0.0848, 0.6809, 0.8004], ["O", 0.4249, 0.197, 0.7082], ["Mg", 0.3646, 0.0108, 0.2311], ["Ca", 0.1809, 0.8333, 0.5994], ["Mg", 0.8715, 0.5661, 0.9535], ["Mg", 0.2291, 0.5039, 0.2768], ["Mg", 0.8774, 0.0185, 0.1826], ["Mg", 0.7933, 0.2285, 0.2714], ["Mg", 0.4584, 0.3369, 0.2539], ["Mg", 0.8599, 0.6108, 0.6744], ["O", 0.2255, 0.4831, 0.4452]]}, "structure_after_r2scan": {"lattice_angstrom": [[11.95, 0.398, -0.316], [0.398, 11.163, 0.077], [-0.316, 0.077, 12.145]], "sites_fractional": [["O", 0.8941, 0.2577, 0.8956], ["Ca", 0.4213, 0.5825, 0.095], ["O", 0.9947, 0.45, 0.0127], ["O", 0.8494, 0.6826, 0.106], ["Ca", 0.6433, 0.6442, 0.9489], ["O", 0.8797, 0.6366, 0.3595], ["Ca", 0.4261, 0.5415, 0.4552], ["Mg", 0.9534, 0.8662, 0.6194], ["O", 0.6216, 0.2098, 0.9807], ["Ca", 0.7858, 0.4801, 0.418], ["Mg", 0.9389, 0.1107, 0.9851], ["O", 0.743, 0.458, 0.9809], ["O", 0.0914, 0.4461, 0.7507], ["Mg", 0.7769, 0.7518, 0.4287], ["O", 0.8144, 0.705, 0.8433], ["O", 0.5466, 0.7501, 0.7614], ["O", 0.0185, 0.9101, 0.7637], ["O", 0.8741, 0.1684, 0.403], ["Mg", 0.1283, 0.0982, 0.5941], ["Mg", 0.9909, 0.2573, 0.4782], ["O", 0.8348, 0.4716, 0.7144], ["O", 0.4626, 0.082, 0.1411], ["O", 0.2555, 0.8002, 0.4224], ["O", 0.3659, 0.4006, 0.7665], ["O", 0.2581, 0.574, 0.9917], ["Ca", 0.3538, 0.1803, 0.8037], ["Mg", 0.5917, 0.3105, 0.3938], ["Mg", 0.2055, 0.7477, 0.0013], ["Ca", 0.0152, 0.7806, 0.1807], ["Ca", 0.0864, 0.227, 0.2395], ["Mg", 0.1135, 0.5467, 0.0612], ["Mg", 0.8759, 0.3506, 0.0571], ["O", 0.4939, 0.5234, 0.9324], ["Ca", 0.2315, 0.4656, 0.6457], ["Mg", 0.5748, 0.7122, 0.5917], ["Mg", 0.6835, 0.4683, 0.6352], ["O", 0.0728, 0.5781, 0.2175], ["Ca", 0.9281, 0.8524, 0.915], ["O", 0.992, 0.9385, 0.2987], ["Mg", 0.7928, 0.3854, 0.8391], ["O", 0.929, 0.1921, 0.1353], ["O", 0.0885, 0.0976, 0.9209], ["O", 0.9559, 0.4238, 0.5], ["Mg", 0.6799, 0.9766, 0.5504], ["O", 0.0572, 0.9591, 0.5298], ["Mg", 0.498, 0.3618, 0.6843], ["O", 0.4251, 0.3146, 0.4143], ["Ca", 0.0309, 0.5903, 0.4662], ["O", 0.5919, 0.6513, 0.1331], ["Ca", 0.6552, 0.456, 0.1741], ["Mg", 0.3409, 0.4325, 0.9235], ["Mg", 0.5978, 0.3785, 0.93], ["O", 0.7283, 0.6436, 0.5611], ["Mg", 0.2602, 0.3014, 0.4095], ["O", 0.509, 0.0133, 0.8521], ["Mg", 0.9091, 0.5594, 0.2191], ["Ca", 0.4267, 0.6043, 0.7679], ["O", 0.4519, 0.3711, 0.1144], ["Mg", 0.9683, 0.3914, 0.6593], ["O", 0.1399, 0.1899, 0.4374], ["O", 0.4275, 0.8386, 0.2495], ["O", 0.8378, 0.4049, 0.2236], ["Ca", 0.4295, 0.9211, 0.7176], ["Mg", 0.9208, 0.9932, 0.4269], ["O", 0.3554, 0.0269, 0.3918], ["O", 0.2685, 0.2837, 0.9405], ["O", 0.753, 0.084, 0.6564], ["Mg", 0.4186, 0.8624, 0.4298], ["Mg", 0.5503, 0.7042, 0.2931], ["O", 0.6415, 0.2637, 0.2481], ["Ca", 0.618, 0.0088, 0.2824], ["Ca", 0.4579, 0.9312, 0.0096], ["Ca", 0.0822, 0.3088, 0.8919], ["O", 0.802, 0.0206, 0.898], ["O", 0.2083, 0.0802, 0.1827], ["O", 0.5315, 0.9129, 0.5678], ["O", 0.1946, 0.8118, 0.1491], ["Mg", 0.7103, 0.7725, 0.1483], ["O", 0.049, 0.692, 0.9682], ["O", 0.987, 0.9492, 0.0624], ["Ca", 0.4621, 0.1244, 0.5069], ["Mg", 0.1589, 0.9779, 0.8265], ["O", 0.9884, 0.6927, 0.6265], ["Ca", 0.1656, 0.9808, 0.3668], ["Mg", 0.2936, 0.7476, 0.2706], ["O", 0.6413, 0.3585, 0.7753], ["O", 0.2616, 0.8947, 0.9424], ["Mg", 0.6988, 0.042, 0.0193], ["Mg", 0.758, 0.1878, 0.5225], ["O", 0.5186, 0.5256, 0.6236], ["O", 0.2372, 0.3414, 0.2486], ["O", 0.3415, 0.5748, 0.2649], ["O", 0.5004, 0.7098, 0.4459], ["O", 0.6954, 0.35, 0.5178], ["O", 0.0066, 0.2136, 0.6389], ["O", 0.5656, 0.4875, 0.3292], ["O", 0.2516, 0.6605, 0.6976], ["Ca", 0.6744, 0.8759, 0.831], ["Ca", 0.6351, 0.1523, 0.7906], ["Ca", 0.3102, 0.2309, 0.1085], ["Mg", 0.1516, 0.9802, 0.061], ["O", 0.6788, 0.8115, 0.3022], ["Mg", 0.5533, 0.2204, 0.1205], ["O", 0.6335, 0.1105, 0.4432], ["O", 0.7516, 0.0508, 0.1735], ["O", 0.6458, 0.8669, 0.0135], ["O", 0.823, 0.8931, 0.5105], ["O", 0.2485, 0.0248, 0.6985], ["Ca", 0.9121, 0.1043, 0.7591], ["Ca", 0.0923, 0.6412, 0.7878], ["O", 0.4761, 0.1931, 0.6748], ["Mg", 0.3596, 0.0036, 0.2351], ["Ca", 0.1917, 0.8126, 0.5891], ["Mg", 0.8977, 0.6022, 0.9714], ["Mg", 0.2019, 0.5062, 0.2954], ["Mg", 0.9101, 0.0209, 0.1812], ["Mg", 0.8014, 0.2224, 0.2504], ["Mg", 0.418, 0.4057, 0.267], ["Mg", 0.8411, 0.6422, 0.687], ["O", 0.2144, 0.4727, 0.4568]]}, "run_times": ["r²SCAN and HSE06 on the channel's crystal in our DFT code (8 atoms): 8 s on 16 vCPUs (Intel Xeon).", "melt, quench and vibrations of the glass with PET-MAD, 6 runs (120 atoms): 1,305 to 1,945 s each on 4 vCPUs (AMD EPYC, Intel Xeon).", "r²SCAN relaxation of the glass in our DFT code, 6 runs (120 atoms): 197 to 710 s each on 16 vCPUs (Intel Xeon).", "levels of the glass in our DFT code, once with HSE06 and twice with dielectric-dependent PBE0, 6 runs (120 atoms): 541 to 1,906 s each on 16 vCPUs (Intel Xeon).", "melt and quench of the insulator on the channel with PET-MAD, 10 runs (294 atoms): 985 to 1,802 s each on 16 vCPUs (AMD EPYC, Intel Xeon).", "r²SCAN relaxation of the stack in our DFT code, 10 runs (390 atoms): 245 to 599 s each on 16 vCPUs (Intel Xeon)."]}